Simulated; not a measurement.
{"formula": "Na2CdSiS4", "space_group": "I-4", "property": "refractive index and optical absorption", "method": {"name": "r²SCAN by independent particles, moved to HSE06's gap, without excitons, local fields, phonons or spin–orbit coupling", "program": "dft", "known_error": "In our tests on 54 crystals with direct gaps over 1.2 eV, it missed the refractive index measured below the gap by 3% on average, while Abbe numbers were about a quarter too high, and absorption near the edge was often only half the measured."}, "notes": ["The onsets share the error of HSE06's gap. In our tests on 150 semiconductors to which it gave 1 to 4 eV, HSE06 missed the measured gap by 0.3 eV on average, and was up to about 1 eV too narrow in ionic ones.", "The remaining notes are on the crystal's structure and ground state.", "The gap in r²SCAN is typically 20 to 30% too narrow, by our tests."], "values": {"refractive_index_at_long_wavelengths": 2.03, "electronic_permittivity": 4.14, "refractive_index_at_589_nm": 2.11, "refractive_index_at_589_nm_by_polarisation": {"across c": 2.12, "along c": 2.09}, "birefringence_at_long_wavelengths": 0.028, "birefringence_at_589_nm": 0.025, "abbe_number": 20, "onset_of_direct_absorption_at_1_per_μm_eV": 4.16, "onset_above_band_gap_eV": 0.35, "onset_of_direct_absorption_at_10_per_μm_eV": 4.82, "direct_absorption_at_589_nm_per_μm": 0, "efficiency_of_an_ideal_solar_cell_0.5_μm_thick_by_direct_absorption_percent": 0.0}, "structure": {"cell": {"a": 6.317, "c": 9.669}, "sites": [["Na", "2a", 0, 0, 0], ["Na", "2c", 0, 0.5, 0.25], ["Cd", "2b", 0, 0, 0.5], ["Si", "2d", 0, 0.5, 0.75], ["S", "8g", 0.192, 0.2867, 0.6339]], "relaxed_in": "r²SCAN", "starting_structure": "a calculated one, made by putting other elements into a structure from the Materials Project or the Crystallography Open Database and relaxing it with the learned potential PET-OMat"}, "ground_state": {"method": "r²SCAN", "program": "dft", "energy_above_hull_meV_per_atom": 20, "magnetic_order": "none"}, "notes_on_the_results": {"notes": ["Every transition is moved up by 0.53 eV, which makes the least direct gap 4.07 eV, as in HSE06. The band gap in HSE06 is 3.80 eV, and without phonons nothing is absorbed between the two.", "The transition across r²SCAN's least direct gap, at Γ, is allowed: its Kane energy 2|p|²/m is 2.89 eV, as a mean over polarisations (0.00 across c and 8.7 along c).", "Some polarisation reaches 1 per μm at 4.08 eV, and at 4.28 eV all of them do, a spread of 0.19 eV. By axis, it is first reached at 4.28 eV across c and 4.08 eV along c.", "Up to 11 eV, the mean ε₂, smoothed by 0.1 eV, has 5 peaks, of which the lowest in energy and the most prominent are 5.6 at 5.3 eV, 5.8 at 5.9 eV, 6.1 at 6.4 eV and 7.0 at 8.3 eV.", "The remaining notes are on the crystal's structure and ground state.", "The crystal's relaxation began in space group C2 with 8 atoms in the primitive cell, and ended within 0.03 Å of the higher symmetry of space group I-4."]}, "run_times": {"this_property": ["HSE06 single point with band energies (8 atoms, 3×3×3 k-mesh, bands at 6 k-points): 11 s on 16 vCPUs (Intel Xeon).", "r²SCAN single point with independent-particle optics (8 atoms, 96 k-points, 48-point k-mesh for the optics, 69 bands, k·p interpolation between the k-points): 30 s on 4 vCPUs (Intel Xeon).", "r²SCAN single point with independent-particle optics (8 atoms, 96 k-points, 1 k-point for the optics, 19 empty bands): 15 s on 4 vCPUs (Intel Xeon).", "Together these used 5.9 vCPU-minutes."]}}